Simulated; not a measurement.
{"step": "CH3OH* → CH2OH* + H*", "covered_by": "PhMe*, 2 in the cell, or 1.1 a nm²", "abbreviations": {"PhMe": "toluene, C7H8"}, "face": "Mo(110)", "about": "Part of a network of reactions for the thermal atomic layer deposition of Mo on itself. The slab was cut from the crystal at rev-vdW-DF2's lattice (a = 3.149 Å), and is 6.7 Å thick, with its lowest 50% of atoms held. In rev-vdW-DF2's tests of this slab with Cl, CO and an adatom, a finer k-mesh than the energies' moved an energy of adsorption by up to 0.03 eV (1.5%), a wider cell (where the site was the same) by 0.02 eV (0.8%), and more held layers by 0.02 eV (0.9%), where the percentages are of those energies' mean size. ", "method": "Plane-wave PAW DFT in our DFT code. rev-vdW-DF2 made the structures and vibrations, from starts that learned potentials proposed, and r²SCAN+rVV10, optB88-vdW and RPBE are single points on those structures. optB88-vdW is close kin to rev-vdW-DF2, so their agreement shows little. RPBE has no dispersion, so it binds large fragments too weakly, to the slab and to each other. A star marks what is adsorbed. Energies are electronic, with no zero-point energy unless they say so. PET-MAD ran with D3 dispersion. The slab is Mo100, with its lowest 50 atoms held, in a cell of 1.75 nm² by 25 Å, with a dipole correction. Its k-mesh is 2×2 shifted for structures and 3×3 for energies, which are extrapolated from a Gaussian smearing of 0.2 eV. Each energy had a search for lower electronic states. rev-vdW-DF2's also tested for a magnet, and the other methods have spin only where it found one. In a bond or a structure the slab's atoms are marked (s) and the layer's (l), and z is from the slab's highest atom under the layer alone. Atoms count as bonded within 1.22 times the sum of their covalent radii plus 0.1 Å, and hollows of different stacking aren't told apart. Wavenumbers are with the slab held still, so by the reduced mass the stretch of a bond to one of its atoms is too low, by up to about half where that atom is much the lighter. The layer is held still too, so the stretch of a heavy atom's bond to one of its light atoms can be several times too low. The layer's copies are spectators, and whatever the equation names is added to them. Every structure has that same count, which stay whole on the slab but are arranged anew, and its energy is taken against the layer alone, as its own search arranged it, which needn't be the lowest way. What is added can squeeze the spectators into the rest of a small cell, which can cost more than on a wide face at this coverage. Only a metal atom that is added, bare or in a complex, may bond to spectators, and not if one of its ligands is their like. Any other bond to one counts as another species, and so as another step. Whether such a layer would form, or last at a process's temperature, isn't tested here. Each reactant and product is at its lowest found, in a cell of its own with the whole layer.", "the_layer_alone_in_rev-vdW-DF2": {"copies_by_their_bonds": {"C to 1 Mo (×3); C to 2 Mo (×2); C to 3 Mo": 2}}, "search": "The learned potential PET-MAD began 18 scans and 40 guesses with the bonds half made, tried tops in 64 further arrangements of the spectators, and refined the lowest. DFT tried 3 of its lowest paths, and a lower one may exist. Moves between sites, of the spectators too, are taken to be faster than the step.", "known_errors": ["Against 15 barriers of small molecules on Ru, Rh, Ir and NiAl, derived from measurements (three are those of functionals that match molecular beams, one of them RPBE), the mean absolute error was 0.41 eV (46% of the mean size) in rev-vdW-DF2, 0.50 (55%) in r²SCAN+rVV10, 0.35 (39%) in optB88-vdW and 0.16 (18%) in RPBE. On average rev-vdW-DF2 put the 7 from the gas 0.56 eV (77%) too low, the 5 splittings on the surface 0.29 eV (31%) too low and the 3 recombinations 0.28 eV (22%) too high. In rev-vdW-DF2, 29 differences between them of over 0.2 eV (0.87 on average) were 58% off, and 86% had the right sign. So rev-vdW-DF2 missed our pass mark (0.2 eV and 25%, with differences under 50% off and 85% right in sign). RPBE met it. Trends between faces are barely tested. No measured case had a halogen, a precursor or a large ligand, or was on Mo or a silicide.", "That check is of clean faces. Among spectators only two values were checked, water's binding among O on Ru and CO's barrier to burning among O on Rh (with 0.44 of a layer, against the measured 0.5), and the mean absolute error was 0.18 eV (20% of the mean size) in rev-vdW-DF2, 0.33 (37%) in r²SCAN+rVV10, 0.18 (21%) in optB88-vdW and 0.27 (30%) in RPBE. These are too few for a pass.", "A lower arrangement may exist. A fragment that is no step's reactant has seldom had such a start.", "Of 161 random states and tops on covered faces, a search twice as long from another seed found one lower by over 0.1 eV for 29 (18%), by 1.12 eV at most, and only a higher one for 25. It found one for 1 of the 2 that had none.", "In 14 random cases with no spin in the narrower cells, VASP's r²SCAN+rVV10 gave the saddles' heights over their two ends within 0.008 eV of this program's on average (1.0% of their mean size), and 0.04 eV at worst."], "outcome": "The top is a saddle that was converged on DFT's forces, with a negative curvature along its mode. DFT relaxations from its two sides gave the structures before and after it. Those could stop at 0.05 eV/Å, so either may be a shelf and no true minimum.", "top_above_the_reactants_eV": {"covered": {"rev-vdW-DF2": 0.68, "r²SCAN+rVV10": 0.7, "optB88-vdW": 0.78, "RPBE": 0.95, "range": "0.27 eV, 35% of their mean size (0.10 eV without RPBE)"}, "clean": {"rev-vdW-DF2": 0.69, "r²SCAN+rVV10": 0.72, "optB88-vdW": 0.78, "RPBE": 0.91}}, "top_above_the_free_molecule_eV": {"covered": {"rev-vdW-DF2": -0.07, "r²SCAN+rVV10": -0.15, "optB88-vdW": -0.01, "RPBE": 0.8, "range": "0.95 eV, 369% of their mean size (0.14 eV without RPBE)", "signs": "differ, but only by RPBE's"}, "clean": {"rev-vdW-DF2": -0.15, "r²SCAN+rVV10": -0.25, "optB88-vdW": -0.09, "RPBE": 0.63}}, "top_above_the_products_eV": {"covered": {"rev-vdW-DF2": 1.11, "r²SCAN+rVV10": 1.24, "optB88-vdW": 1.06, "RPBE": 1.01, "range": "0.23 eV, 21% of their mean size (0.18 eV without RPBE)"}, "clean": {"rev-vdW-DF2": 1.25, "r²SCAN+rVV10": 1.38, "optB88-vdW": 1.25, "RPBE": 1.17}}, "reaction_energy_eV": {"covered": {"rev-vdW-DF2": -0.42, "r²SCAN+rVV10": -0.54, "optB88-vdW": -0.28, "RPBE": -0.06, "range": "0.48 eV, 148% of their mean size (0.26 eV without RPBE)", "signs": "agree"}, "clean": {"rev-vdW-DF2": -0.56, "r²SCAN+rVV10": -0.66, "optB88-vdW": -0.47, "RPBE": -0.26}}, "rise_of_the_top_from_the_clean_face_eV": {"rev-vdW-DF2": 0.08, "r²SCAN+rVV10": 0.1, "optB88-vdW": 0.08, "RPBE": 0.17, "range": "0.09 eV, 84% of their mean size (0.02 eV without RPBE)", "signs": "agree"}, "rates": {"about": "By transition-state theory, at kT/h over the highest in free energy of the top and the two sides, with no tunnelling, diffusion or count of equivalent paths. Where two fragments meet, a constant is per site, and is to be multiplied by both coverages. The adsorbate's atoms vibrate harmonically on a rigid slab, with imaginary modes and those under 50 cm⁻¹ raised to that, which understates the entropy of what is loosely bound. They leave out the layer's own vibrations and the entropy of its arrangements.", "°C": [200, 300, 400], "forward": {"rev-vdW-DF2_zero_point_change_to_the_top_eV": -0.17, "rev-vdW-DF2_prefactor_over_the_top_at_300_°C_per_s": "4.4e+11", "log10_rate_constant_per_s": {"rev-vdW-DF2": [6.2, 7.1, 7.8], "r²SCAN+rVV10": [6.0, 7.0, 7.7], "optB88-vdW": [5.1, 6.3, 7.1], "RPBE": [3.4, 4.8, 5.9], "range": [2.8, 2.3, 1.9], "range_without_RPBE": [1.1, 0.8, 0.7]}}, "backward": {"rev-vdW-DF2_zero_point_change_to_the_top_eV": 0.03, "rev-vdW-DF2_prefactor_over_the_top_at_300_°C_per_s": "1.0e+13", "log10_rate_constant_per_s": {"rev-vdW-DF2": [0.9, 3.0, 4.5], "r²SCAN+rVV10": [-0.6, 1.8, 3.5], "optB88-vdW": [1.3, 3.4, 4.9], "RPBE": [1.9, 3.9, 5.3], "range": [2.5, 2.1, 1.8], "range_without_RPBE": [1.9, 1.6, 1.4]}}, "from_the_gas": {"about": "Of an ideal gas that is trapped at every collision, and then either leaves or takes this step, on 15 sites a nm². It assumes a free way to where the path begins, which may be a ready hole in the layer, so the real chance may be orders of magnitude lower.", "collisions_per_site_and_s_at_10_Pa": [14000.0, 13000.0, 12000.0], "log10_chance_per_collision_if_the_way_in_is_free": {"rev-vdW-DF2": [-2.4, -2.7, -2.8], "r²SCAN+rVV10": [-1.5, -1.9, -2.2], "optB88-vdW": [-3.0, -3.1, -3.2], "RPBE": [-11.6, -10.2, -9.2], "range": [10.1, 8.3, 7.0], "range_without_RPBE": [1.5, 1.2, 1.0]}}}, "in_rev-vdW-DF2": {"apart": {"CH3OH*": "O to 1 Mo", "CH2OH*": "C to 3 Mo; O to 1 Mo", "H*": "H to 3 Mo"}, "along_the_path": {"before": {"eV_against_the_top_on_the_structures_mesh": -0.67, "parting_C1–H3_Å": 1.1, "bonded": "O to 1 Mo"}, "top": {"eV_against_the_top_on_the_structures_mesh": 0.0, "parting_C1–H3_Å": 1.47, "bonded": "C to 1 Mo; H to 1 Mo; O to 1 Mo"}, "after": {"eV_against_the_top_on_the_structures_mesh": -0.86, "parting_C1–H3_Å": 2.44, "bonded": "C to 1 Mo; H to 3 Mo; O to 1 Mo"}}, "at_the_top": {"bonds_to_the_slab_Å": {"C1–Mo(s)": [2.41], "H3–Mo(s)": [1.85], "O5–Mo(s)": [2.32]}, "own_bonds_Å": {"C1–H2": 1.1, "C1–H4": 1.1, "C1–O5": 1.45, "O5–H6": 0.99}, "bader_charge_e": -0.41, "bader_charges_e": {"C1": 0.2, "H2": 0.05, "H3": -0.15, "H4": 0.04, "O5": -1.09, "H6": 0.54}, "work_function_eV": {"the_layer_alone": 3.99, "with_it": 3.81}, "wavenumbers_cm-1": "1082i 134 151 197 260 348 443 615 724 884 1024 1125 1267 1375 1596 2953 3013 3383", "to_the_nearest_spectators_Å": ["O5–H(l) 2.44", "H6–H(l) 3.59"], "structure_Å": "C1 0.00 0.00 2.24; H2 0.88 0.63 2.43; H3 -1.12 0.07 1.30; H4 -0.70 0.10 3.08; O5 0.47 -1.37 2.15; H6 -0.29 -1.99 2.26; Mo(s) -0.04 0.74 -0.05; Mo(s) 0.94 -1.84 -0.07; H(l) 2.84 -1.76 2.60; H(l) -1.18 -5.46 2.45"}}, "notes": ["Some of the clean face's values are from a cell of another width."], "doubts": ["The barrier to getting through the layer from the gas has no estimate here, and may be what limits this step."], "run_times": ["a search for a fragment's layers with the learned potential PET-MAD (175 atoms): 1,630 s on 16 vCPUs (AMD EPYC).", "anneals by molecular dynamics, and relaxations with a learned potential, and not DFT (130 atoms): 56 s on one shared H100.", "relaxations with a learned potential, and not DFT (130 atoms): 2 s on one shared H100.", "rev-vdW-DF2 relaxation of a slab in our DFT code, 4 runs (130 atoms): 280 to 447 s each on 16 vCPUs (AMD EPYC).", "rev-vdW-DF2 single point on a slab in our DFT code, with a search for lower electronic states, 3 runs (130 to 136 atoms): 67 to 724 s each on 16 vCPUs (AMD EPYC).", "a search for a fragment's poses with the learned potential PET-MAD (106 atoms): 229 s on 16 vCPUs (AMD EPYC).", "a search for a step's saddles with the learned potential PET-MAD, 2 runs (106 to 136 atoms): 1,383 to 2,249 s each on 16 vCPUs (Intel Xeon).", "a search for a fragment's poses among spectators with the learned potential PET-MAD (136 atoms): 488 s on 16 vCPUs (Intel Xeon).", "rev-vdW-DF2 search for a saddle and its ends in our DFT code, with the learned potential PET-MAD choosing the steps (136 atoms): 4,134 s on 16 vCPUs (Intel Xeon).", "r²SCAN+rVV10 single point on a slab in our DFT code, with a search for lower electronic states, 2 runs (130 to 136 atoms): 367 to 968 s each on 16 vCPUs (AMD EPYC, Intel Xeon).", "optB88-vdW single point on a slab in our DFT code, with a search for lower electronic states, 2 runs (130 to 136 atoms): 108 to 144 s each on 16 vCPUs (AMD EPYC).", "RPBE single point on a slab in our DFT code, with a search for lower electronic states, 2 runs (130 to 136 atoms): 111 to 120 s each on 16 vCPUs (AMD EPYC, Intel Xeon).", "rev-vdW-DF2 force constants of an adsorbate by finite differences in our DFT code (136 atoms): 3,444 s on 16 vCPUs (Intel Xeon)."]}